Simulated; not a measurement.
{"material": "R3m NiS(11-20) on I4/mmm TiGa₃(112)", "family": "joints between two conductors", "design": {"substrate": "TiGa3", "film": "NiS", "fit": 1}, "method": "One abrupt interface between two stoichiometric slabs in vacuum, at 0 K, with the film strained to the substrate. Indices are on the axes of each space group's standard setting. Each crystal was relaxed beforehand in r²SCAN+rVV10 in VASP. The learned potential PET-MAD ranked its faces and endings, and with D3 chose the arrangement, and but for magnetic metals and some other magnets set the film's thinning and inner displacements and each slab's far face, which DFT holds as they are. r²SCAN+rVV10 in our DFT code (PAW, 480 eV, dipole correction) relaxed up to 6 Å on each side of the interface, and the same atoms of each slab alone, for up to three pairs of endings. The values are those of the pair with the highest work of separation less the cost of its two cuts, which is the potential's less what the bare slabs gain in DFT.", "check_against_measurements": {"summary": "The works were compared with published values for 30 pairs. The 6 pairs of solid elements, whose values rest on estimated surface energies, were 0.27 J/m² off (root mean square), but the 24 of a metal on a carbide, nitride or boride, mostly measured as liquid drops and then raised by 28% (the median by which the solid metals' calculated surface energies exceed their liquids' measured surface tensions), were 1.3 J/m² too high on average, and their differences hardly beat predicting none (1.15 against 1.26 J/m²). The work functions of 41 faces, nearly all of elements, were 0.31 eV off, and 0.11 eV too low on average. Works between other compounds, and the distance, are unchecked. About a fifth of the library was added after this comparison: most of its magnets, ordered alloys and semimetals, every crystal of over 24 atoms, and those with Pr, Nd or a noble gas.", "properties": {"work of separation": {"bar": "missed, with an error in a change of 1.18 J/m², against a bar of 0.45 and 1.44 for predicting no change", "least_change_taken_as_resolved": "1.45 J/m²"}, "contact potential": {"bar": "missed, with an error in a change of 0.41 eV, against a bar of 0.30 and 0.82 for predicting no change", "least_change_taken_as_resolved": "0.45 eV"}}}, "warnings": ["Nothing tests how far the two crystals would react in time, or whether this interface could be grown. Other faces, endings or oxygen contents can give very different values."], "caution": "Some of these results are doubtful; see the notes after them.", "substrate": {"formula": "TiGa3", "space_group": "I4/mmm", "lattice_lengths_A": [3.751, 3.751, 8.709], "face": "(112)", "cells_in_the_ending": 1, "outer_planes_before_relaxing": "TiGa₃, TiGa₃ at 2.3 Å", "on_the_relaxed_bare_face": "each element's outermost atom lies at a depth of 0.0 Å for Ga and 0.4 Å for Ti", "bare_work_function_eV": 4.15}, "film": {"formula": "NiS", "space_group": "R3m", "lattice_lengths_A": [9.471, 9.471, 3.118], "face": "(11-20)", "cells_in_the_ending": 1, "outer_planes_before_relaxing": "Ni, S at 0.3 Å, S at 1.9 Å, Ni at 2.2 Å", "on_the_relaxed_bare_face": "each element's outermost atom lies at a depth of 0.0 Å for S and 0.7 Å for Ni", "note": "The lattice lengths are the unstrained crystal's, and the bare levels the strained film's.", "bare_work_function_eV": 5.62}, "fit": "5 cells of NiS(11-20) on 3 of TiGa₃(112), with [1-105] along [1-31], in 81.1 Å² and 162 atoms; the film is strained by −1.9% and −3.0% in the plane and +2.1% along its normal", "values": {"work_of_separation_J_per_m2": 2.19, "shortest_distance_across_A": 2.3, "contact_potential_eV": 1.47}, "standard_errors": {}, "definitions": {"work_of_separation_J_per_m2": "The energy to part the interface into two relaxed slabs, with the film still strained.", "shortest_distance_across_A": "The shortest distance between an atom of the substrate and one of the film.", "contact_potential_eV": "The film's work function less the substrate's, on the bare faces that join."}, "search": ["the learned potential PET-MAD, with D3's dispersion, relaxed 48 placings of 3 pairs of endings, and has a work of separation of 2.11 J/m² for this one", "TiGa₃ ends, before relaxing and in one cell of its face, in TiGa₃, TiGa₃ at 2.3 Å", "NiS ends, before relaxing and in one cell of its face, in Ni, S at 0.3 Å, S at 1.9 Å, Ni at 2.2 Å"], "other_endings": ["in the same DFT with NiS ending in NiS, Ni at 1.2 Å, S at 1.6 Å, which ranks 0.34 J/m² behind: contact potential +1.10 eV and work of separation 1.98 J/m², with a bare work function of 5.24 eV for NiS and S–Ti nearest across (its joined cell's furthest atom, of Ni, moved 1.16 Å)", "in the same DFT with NiS ending in S, Ni at 0.3 Å, NiS at 1.6 Å, Ni at 2.8 Å, which ranks 0.44 J/m² behind: contact potential +1.20 eV and work of separation 1.76 J/m², with a bare work function of 5.35 eV for NiS and S–Ti nearest across (its joined cell's furthest atom, of Ga, moved 0.35 Å)"], "bonding": "shortest distance across 2.30 Å (S–Ti, the film's atom first); contacts within 1.17 times their covalent radii and 0.7 Å of both atoms' shortest: S–Ti 4.9 per nm² at 2.30–2.46 Å, Ni–Ga 12.3 per nm² at 2.32–2.71 Å, S–Ga 2.5 per nm² at 2.38–2.45 Å, Ni–Ti 4.9 per nm² at 2.60–2.94 Å", "structure": {"cell_A": [[5.098, 5.304, 0.0], [-10.197, 5.304, 0.0], [0.0, 0.0, 40.32]], "symbols": "Ti Ga Ga Ga Ti Ga Ga Ga Ti Ga Ga Ga Ti Ga Ga Ga Ti Ga Ga Ga Ti Ga Ga Ga Ti Ga Ga Ga Ti Ga Ga Ga Ti Ga Ga Ga Ti Ga Ga Ga Ti Ga Ga Ga Ti Ga Ga Ga Ti Ga Ga Ga Ti Ga Ga Ga Ti Ga Ga Ga Ti Ga Ga Ga Ti Ga Ga Ga Ti Ga Ga Ga Ni S Ni S S Ni Ni S Ni S S Ni Ni S Ni S S Ni Ni S Ni S S Ni Ni S Ni S S Ni Ni S Ni S S Ni Ni S Ni S S Ni Ni S Ni S S Ni Ni S Ni S S Ni Ni S Ni S S Ni Ni S Ni S S Ni Ni S Ni S S Ni Ni S Ni S S Ni Ni S Ni S S Ni Ni S Ni S S Ni", "substrate_atoms": 72, "positions_from_the_learned_potential_A": [[-1.78, 7.95, 7.04], [-2.1, 5.3, 6.75], [-4.41, 6.7, 6.88], [-4.41, 9.22, 6.88], [-0.47, 5.3, 9.07], [-0.39, 7.95, 9.2], [-2.98, 9.28, 9.15], [-2.98, 6.63, 9.15], [-4.14, 7.96, 11.41], [-4.14, 5.3, 11.41], [-1.59, 6.63, 11.41], [-6.69, 3.98, 11.41], [-2.73, 5.31, 13.68], [-2.74, 7.96, 13.68], [-5.31, 3.98, 13.64], [-0.2, 6.63, 13.66], [-1.32, 7.98, 15.94], [-1.31, 5.31, 15.97], [-3.87, 6.65, 15.96], [-3.9, 9.27, 15.93], [-4.98, 5.28, 18.21], [-4.93, 2.63, 18.49], [-2.59, 9.18, 18.3], [-2.26, 6.61, 18.16], [-6.87, 7.95, 7.04], [-7.2, 5.3, 6.75], [0.69, 1.39, 6.88], [0.69, 3.91, 6.88], [-5.57, 5.3, 9.07], [-5.48, 7.95, 9.2], [2.12, 3.98, 9.15], [-8.08, 6.63, 9.15], [0.96, 2.65, 11.41], [-9.24, 5.3, 11.41], [-6.69, 6.63, 11.41], [3.51, 3.98, 11.41], [-7.83, 5.31, 13.68], [2.39, 2.66, 13.66], [-5.28, 9.28, 13.66], [-5.28, 6.62, 13.7], [-6.4, 7.95, 15.93], [-6.49, 5.29, 15.99], [1.2, 1.33, 15.9], [1.22, 3.96, 15.87], [5.04, 5.32, 18.13], [-5.04, 8.01, 18.4], [2.61, 3.98, 18.1], [-7.54, 6.63, 18.14], [-1.78, 2.65, 7.04], [3.0, 5.3, 6.75], [0.69, 6.7, 6.88], [-4.41, 3.91, 6.88], [4.63, 5.3, 9.07], [-0.39, 2.65, 9.2], [-2.98, 3.98, 9.15], [2.12, 6.63, 9.15], [-4.14, 2.65, 11.41], [0.96, 5.3, 11.41], [-1.59, 1.33, 11.41], [-1.59, 3.98, 11.41], [2.35, 5.32, 13.64], [-2.72, 2.66, 13.67], [-0.19, 3.98, 13.66], [-0.19, 1.33, 13.65], [-1.28, 2.66, 15.95], [3.75, 5.3, 15.84], [1.17, 6.66, 15.92], [-3.94, 4.0, 15.84], [0.17, 5.22, 18.24], [0.19, 2.63, 18.36], [-2.58, 3.94, 18.09], [-2.46, 1.32, 18.01], [-1.6, 6.67, 32.8], [-9.28, 5.21, 33.57], [-7.83, 4.41, 32.11], [-0.06, 7.69, 31.73], [-7.69, 5.15, 30.06], [-3.07, 6.78, 29.71], [-6.16, 4.69, 28.45], [-1.5, 7.86, 28.45], [-3.09, 6.78, 27.17], [-7.63, 5.18, 26.81], [-0.49, 7.83, 25.24], [-7.16, 4.13, 24.9], [-2.13, 7.32, 23.64], [-8.62, 5.23, 23.63], [-7.16, 4.11, 22.4], [-0.62, 7.77, 21.97], [-7.49, 5.01, 20.44], [-3.57, 7.09, 20.01], [-4.66, 6.67, 32.8], [2.96, 5.21, 33.57], [-5.79, 9.71, 32.11], [-3.12, 7.69, 31.73], [4.54, 5.15, 30.06], [-6.13, 6.78, 29.71], [-4.13, 10.0, 28.45], [-4.56, 7.86, 28.45], [-6.15, 6.78, 27.17], [4.61, 5.18, 26.81], [-3.55, 7.83, 25.25], [-5.13, 9.44, 24.89], [-5.18, 7.34, 23.61], [3.58, 5.21, 23.62], [-5.13, 9.45, 22.37], [-3.63, 7.88, 22.0], [4.72, 5.12, 20.4], [-6.13, 6.6, 20.21], [1.46, 6.67, 32.8], [-6.22, 5.21, 33.57], [-4.77, 4.41, 32.11], [-2.1, 2.38, 31.73], [-4.63, 5.15, 30.06], [-0.01, 6.78, 29.71], [-3.11, 4.69, 28.45], [-3.54, 2.56, 28.45], [-0.03, 6.78, 27.17], [-4.57, 5.18, 26.81], [-2.53, 2.53, 25.24], [-4.08, 4.12, 24.86], [0.94, 7.33, 23.6], [-5.55, 5.21, 23.62], [-4.12, 4.09, 22.29], [-2.57, 2.49, 22.04], [-4.41, 5.19, 20.44], [-0.69, 6.49, 20.28], [-7.72, 6.67, 32.8], [-0.1, 5.21, 33.57], [1.35, 4.41, 32.11], [-6.18, 7.69, 31.73], [1.49, 5.15, 30.06], [1.0, 1.48, 29.71], [3.01, 4.69, 28.45], [-7.62, 7.86, 28.45], [0.99, 1.48, 27.17], [1.55, 5.18, 26.81], [-6.61, 7.84, 25.24], [2.01, 4.14, 24.88], [-8.18, 7.37, 23.6], [0.54, 5.2, 23.61], [1.95, 4.16, 22.25], [-6.66, 7.87, 21.92], [1.39, 5.5, 20.35], [1.18, 1.28, 20.14], [-0.58, 1.36, 32.8], [-3.16, 5.21, 33.57], [-1.71, 4.41, 32.11], [0.96, 2.38, 31.73], [-1.57, 5.15, 30.06], [-2.05, 1.48, 29.71], [-0.05, 4.69, 28.45], [-0.48, 2.56, 28.45], [-2.07, 1.48, 27.17], [-1.51, 5.18, 26.81], [0.54, 2.53, 25.23], [-1.06, 4.14, 24.86], [-1.06, 2.02, 23.64], [-2.49, 5.19, 23.5], [-0.98, 4.07, 22.29], [0.58, 2.46, 21.95], [-1.25, 4.35, 20.01], [-1.9, 1.31, 20.32]], "relaxed_positions_A": [[-1.78, 7.95, 7.04], [-2.1, 5.3, 6.75], [-4.41, 6.7, 6.88], [-4.41, 9.22, 6.88], [-0.47, 5.3, 9.07], [-0.39, 7.95, 9.2], [-2.98, 9.28, 9.15], [-2.98, 6.63, 9.15], [-4.14, 7.96, 11.41], [-4.14, 5.3, 11.41], [-1.59, 6.63, 11.41], [-6.69, 3.98, 11.41], [-2.73, 5.3, 13.68], [-2.74, 7.94, 13.69], [-5.31, 3.97, 13.66], [-0.18, 6.62, 13.65], [-1.32, 7.95, 15.96], [-1.33, 5.29, 15.96], [-3.9, 6.64, 15.99], [-3.89, 9.25, 15.97], [-5.01, 5.25, 18.23], [-5.03, 2.61, 18.48], [-2.61, 9.09, 18.4], [-2.28, 6.55, 18.18], [-6.87, 7.95, 7.04], [-7.2, 5.3, 6.75], [0.69, 1.39, 6.88], [0.69, 3.91, 6.88], [-5.57, 5.3, 9.07], [-5.48, 7.95, 9.2], [2.12, 3.98, 9.15], [-8.08, 6.63, 9.15], [0.96, 2.65, 11.41], [-9.24, 5.3, 11.41], [-6.69, 6.63, 11.41], [3.51, 3.98, 11.41], [-7.83, 5.3, 13.69], [2.38, 2.64, 13.66], [-5.28, 9.26, 13.67], [-5.27, 6.62, 13.7], [-6.41, 7.92, 15.94], [-6.5, 5.27, 16.0], [1.18, 1.32, 15.91], [1.21, 3.96, 15.84], [5.02, 5.3, 18.15], [-5.15, 7.99, 18.41], [2.6, 3.95, 18.04], [-7.56, 6.59, 18.16], [-1.78, 2.65, 7.04], [3.0, 5.3, 6.75], [0.69, 6.7, 6.88], [-4.41, 3.91, 6.88], [4.63, 5.3, 9.07], [-0.39, 2.65, 9.2], [-2.98, 3.98, 9.15], [2.12, 6.63, 9.15], [-4.14, 2.65, 11.41], [0.96, 5.3, 11.41], [-1.59, 1.33, 11.41], [-1.59, 3.98, 11.41], [2.35, 5.3, 13.63], [-2.72, 2.64, 13.67], [-0.2, 3.97, 13.66], [-0.17, 1.31, 13.65], [-1.29, 2.63, 15.97], [3.76, 5.28, 15.83], [1.16, 6.65, 15.92], [-3.93, 3.98, 15.85], [0.18, 5.2, 18.23], [0.18, 2.61, 18.39], [-2.61, 3.89, 18.11], [-2.49, 1.29, 18.0], [-1.62, 6.7, 32.81], [-9.29, 5.25, 33.58], [-7.84, 4.44, 32.12], [-0.07, 7.72, 31.74], [-7.71, 5.19, 30.07], [-3.09, 6.82, 29.72], [-6.18, 4.73, 28.46], [-1.51, 7.9, 28.46], [-3.1, 6.82, 27.18], [-7.64, 5.22, 26.82], [-0.51, 7.86, 25.25], [-7.19, 4.16, 24.92], [-2.14, 7.36, 23.66], [-8.64, 5.26, 23.64], [-7.17, 4.14, 22.43], [-0.64, 7.81, 21.98], [-7.48, 5.07, 20.48], [-3.6, 7.14, 19.99], [-4.68, 6.7, 32.81], [2.95, 5.25, 33.58], [-5.8, 9.75, 32.12], [-3.13, 7.72, 31.74], [4.53, 5.19, 30.07], [-6.15, 6.82, 29.72], [-4.14, 10.03, 28.46], [-4.57, 7.9, 28.46], [-6.16, 6.82, 27.18], [4.6, 5.22, 26.82], [-3.58, 7.86, 25.27], [-5.16, 9.47, 24.91], [-5.18, 7.38, 23.64], [3.56, 5.25, 23.64], [-5.17, 9.48, 22.39], [-3.65, 7.93, 21.99], [4.69, 5.2, 20.43], [-6.09, 6.61, 20.24], [1.44, 6.7, 32.81], [-6.23, 5.25, 33.58], [-4.78, 4.44, 32.12], [-2.11, 2.42, 31.74], [-4.65, 5.19, 30.07], [-0.03, 6.82, 29.72], [-3.12, 4.73, 28.46], [-3.55, 2.59, 28.46], [-0.04, 6.82, 27.18], [-4.58, 5.22, 26.82], [-2.55, 2.56, 25.26], [-4.11, 4.16, 24.88], [0.93, 7.36, 23.63], [-5.58, 5.24, 23.63], [-4.13, 4.12, 22.33], [-2.59, 2.51, 22.07], [-4.37, 5.21, 20.44], [-0.72, 6.49, 20.31], [-7.73, 6.7, 32.81], [-0.11, 5.25, 33.58], [1.34, 4.44, 32.12], [-6.19, 7.72, 31.74], [1.47, 5.19, 30.07], [0.99, 1.51, 29.72], [3.0, 4.73, 28.46], [-7.63, 7.9, 28.46], [0.98, 1.52, 27.18], [1.54, 5.22, 26.82], [-6.63, 7.86, 25.25], [1.98, 4.17, 24.89], [-8.19, 7.39, 23.63], [0.51, 5.24, 23.61], [1.95, 4.19, 22.3], [-6.66, 7.89, 21.95], [1.37, 5.55, 20.36], [1.18, 1.31, 20.16], [-0.6, 1.4, 32.81], [-3.17, 5.25, 33.58], [-1.72, 4.44, 32.12], [0.95, 2.42, 31.74], [-1.59, 5.19, 30.07], [-2.07, 1.51, 29.72], [-0.06, 4.73, 28.46], [-0.49, 2.59, 28.46], [-2.08, 1.52, 27.18], [-1.52, 5.22, 26.82], [0.52, 2.56, 25.25], [-1.08, 4.17, 24.89], [-1.07, 2.06, 23.67], [-2.51, 5.23, 23.54], [-1.01, 4.1, 22.34], [0.57, 2.5, 21.98], [-1.26, 4.33, 20.02], [-1.92, 1.42, 20.29]], "largest_force_eV_per_A": 0.039}, "notes_on_the_results": {"warnings": ["Alone, the slab of NiS has rearranged, moving an atom of Ni by 1.3 Å. Its bare levels are that slab's, and the work is measured against it."]}, "run_times": ["structure search with the learned potential PET-MAD and D3 (162 atoms): 397 s on 16 vCPUs (AMD EPYC).", "r²SCAN+rVV10 relaxation of a slab in our DFT code, 7 runs (72 to 162 atoms): 66 to 443 s each on 16 vCPUs (AMD EPYC, Intel Xeon).", "r²SCAN+rVV10 single point of a slab in our DFT code, 3 runs (162 atoms): 253 to 332 s each on 60 vCPUs (Intel Xeon).", "r²SCAN+rVV10 single point of a slab in our DFT code, 4 runs (72 to 90 atoms): 117 to 171 s each on 16 vCPUs (AMD EPYC, Intel Xeon)."]}